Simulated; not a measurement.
{"formula": "Mn3PdS6", "space_group": "R-3", "property": "magnetic moments under pressure", "method": {"name": "r²SCAN, from cells of slightly less and more volume with the shape and atoms relaxed, at 0 K", "program": "dft", "known_error": "In our tests of r²SCAN on three strongly magnetic metals, the net moment's fall with pressure was within 12% of the measured one in two of them, but three times too small in YFe₂, and in 29 crystals whose d ln m/d ln V was 1 or more, another meta-GGA found no magnetic order in half, and typically differed by a factor of two in the rest."}, "notes": ["The remaining notes are on the crystal's structure and ground state.", "Without a U, r²SCAN can turn an insulating sulfide or selenide with moments into a metal, as r²SCAN did GaV₄S₈ in our tests, though most such metals had no gap in HSE06 either.", "r²SCAN can give a metal moments that are too large, or that the real one lacks, and can choose the wrong order."], "values": {"log_moment_slope_with_log_volume": 0.86, "hydrostatic_bulk_modulus_GPa": 57.5}, "structure": {"cell": {"a": 5.977, "c": 17.422}, "sites": [["Mn", "3a", 0, 0, 0], ["Mn", "6c", 0, 0, 0.3292], ["Pd", "3b", 0, 0, 0.5], ["S", "18f", -0.0064, 0.3351, 0.7427]], "relaxed_in": "r²SCAN", "starting_structure": "a calculated one from the Alexandria database"}, "ground_state": {"method": "r²SCAN", "program": "dft", "energy_above_hull_meV_per_atom": 57, "magnetic_order": "antiferromagnetic"}, "notes_on_the_results": {"notes": ["With 2% less and more volume (steps of 0.02 in ln V), and the shape and atoms relaxed, in the same magnetic order, the pressure changes by +1.19 and −1.11 GPa, which is a bulk modulus of 57.5 GPa. Each 1% of volume changes a by 0.31% and c by 0.39%.", "The integral of the spin density's size, which is 1.18 μB per atom, changes by −1.73% when squeezed and by +1.72% when stretched, so d ln m/d ln V is 0.86."]}, "run_times": {"this_property": ["r²SCAN relaxation in a fixed cell, 5 runs (20 atoms, 324 k-points, spin-polarised): from 41 s (1 step) to 82 s (4 steps) on 16 vCPUs (AMD EPYC), summing to 4.8 min."]}}